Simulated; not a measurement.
{"formula": "PtF4", "space_group": "P2_12_12_1", "property": "refractive index and optical absorption", "method": {"name": "r²SCAN by independent particles, moved to HSE06's gap, without excitons, local fields, phonons or spin–orbit coupling", "program": "dft", "known_error": "In our tests on 54 crystals with direct gaps over 1.2 eV, it missed the refractive index measured below the gap by 3% on average, while Abbe numbers were about a quarter too high, and absorption near the edge was often only half the measured."}, "notes": ["If this gap lies between the filled and the empty d levels of Pt, excitations within that shell can absorb light far below it.", "The onsets share the error of HSE06's gap. We have no test on such crystals, and in our tests on nine compounds of Pd, Pt or Ir without moments, none an oxide, fluoride or chloride, HSE06 missed the measured gap by 0.3 eV on average, either way.", "The remaining notes are on the crystal's structure and ground state.", "In our tests on compounds of Rh, Ir, Pd, Pt or Au with oxygen or a halogen, the gap in r²SCAN was typically 30 to 50% narrower than HSE06's, which may itself be too wide.", "With spin–orbit coupling a gap in r²SCAN is usually too narrow, so it needn't be nearer the real one than the gap without."], "caution": "Some of these results are doubtful; see the notes after them.", "values": {"refractive_index_at_long_wavelengths": 1.91, "electronic_permittivity": 3.67, "refractive_index_at_589_nm": 1.98, "refractive_index_at_589_nm_by_polarisation": {"along a": 1.93, "along b": 2.0, "along c": 2.02}, "birefringence_at_long_wavelengths": 0.073, "birefringence_at_589_nm": 0.09, "abbe_number": 15, "onset_of_direct_absorption_at_1_per_μm_eV": 3.19, "onset_above_band_gap_eV": 0.03, "onset_of_direct_absorption_at_10_per_μm_eV": 3.8, "direct_absorption_at_589_nm_per_μm": 0, "efficiency_of_an_ideal_solar_cell_0.5_μm_thick_by_direct_absorption_percent": 2.8}, "structure": {"cell": {"a": 5.485, "b": 4.946, "c": 9.224}, "sites": [["Pt", "4a", 0.117, 0.0922, 0.1295], ["F", "4a", 0.0897, 0.7679, 0.5302], ["F", "4a", 0.1147, 0.7772, 0.0162], ["F", "4a", 0.1717, 0.0695, 0.7628], ["F", "4a", 0.1475, 0.4316, 0.2574]], "relaxed_in": "r²SCAN", "starting_structure": "a calculated one from the Open Quantum Materials Database"}, "ground_state": {"method": "r²SCAN", "program": "dft", "energy_above_hull_meV_per_atom": 49, "magnetic_order": "none"}, "notes_on_the_results": {"notes": ["Every transition is moved up by 1.62 eV, which makes the least direct gap 3.16 eV, as in HSE06. That is also its band gap.", "The transition across r²SCAN's least direct gap, at Γ, is weak: its Kane energy 2|p|²/m is 0.05 eV, as a mean over polarisations (0.00 along a, 0.00 along b and 0.15 along c). No transition at that point up to 3.0 eV higher has a mean Kane energy of 1 eV.", "Some polarisation reaches 1 per μm at 3.16 eV, and at 3.31 eV all of them do, a spread of 0.15 eV. By axis, it is first reached at 3.31 eV along a, 3.25 eV along b and 3.16 eV along c.", "Up to 10 eV, the mean ε₂, smoothed by 0.1 eV, has 5 peaks, of which the lowest in energy and the most prominent are 2.2 at 4.3 eV, 2.4 at 5.9 eV, 6.1 at 7.5 eV and 6.6 at 8.0 eV.", "Sunlight (AM1.5G) offers 1.2 mA/cm² above the band gap of 3.16 eV, of which a film 500 nm thick on a mirror, with no reflection at its front, absorbs 1.1. With only the radiative loss of a perfect absorber with that gap, a film's efficiency would be 2.8%. That is as uncertain as the absorption near the edge.", "The shift exceeds the gap that it corrects, so the strength of the absorption near the edge is uncertain. If p, d or f levels of Pt form a band edge, spin–orbit coupling mixes them, which can brighten a weak or forbidden transition, though not one that parity forbids, and can shrink the spread between polarisations.", "Spin–orbit coupling, which is left out, narrows the least direct gap by 0.14 eV, and may move the onsets by as much.", "The remaining notes are on the crystal's structure and ground state.", "The crystal lies 49 meV per atom above another structure of this formula, a measured one (COD 4030430) in space group Fdd2."]}, "run_times": {"this_property": ["HSE06 single point with band energies (20 atoms, 54 k-points, bands at 7 k-points): 30 s on 16 vCPUs (AMD EPYC).", "r²SCAN single point with independent-particle optics (20 atoms, 64 k-points, 168 bands, k·p interpolation between the k-points): 87 s on 4 vCPUs (Intel Xeon).", "r²SCAN single point with independent-particle optics (20 atoms, 64 k-points, 1 k-point for the optics, 48 empty bands): 38 s on 4 vCPUs (Intel Xeon).", "Together these used 16 vCPU-minutes."]}}